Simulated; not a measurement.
{"formula": "Cs3B6H12Se4Br", "space_group": "P6_3mc", "property": "point defect", "of": {"defect": "N on Se's site", "site": ["Se", "6c", 0.2258, 0.7742, 0.5969]}, "method": {"name": "DD-RSH-CAM supercell at one k-point, with the atoms held where r²SCAN left them after a search in PBEsol, and corrected for its size", "program": "VASP 6.6.1, with our DFT code for the band gap and the permittivities, and pydefect 0.10.1 for the correction", "known_error": "Four deep acceptors' levels were 0.4 to 1.2 eV deeper than measured."}, "notes": ["Charges from +1 to −1 were calculated, in a supercell of 104 atoms whose images lie 10.7 Å apart. There, at one mean-value k-point, away from Γ, VASP relaxed nine defect structures with PBEsol, and then, with r²SCAN, the best at each charge that the defect held. A relaxation stops, often at its first step in the second functional, once it is predicted to gain under 4 meV more in the first or 8 meV in the second, and that gain is counted. One that runs out of steps may have up to 50 meV left. The size correction (after Kumagai and Oba) uses a static permittivity of 5.4 to 5.9 by axis. Of two sites it is on the one that is lowest at a charge of −1, by 0.27 eV in PBEsol. Its other charges were started only there, and on another site its levels may differ.", "Only the nearest neighbours are listed, so longer bonds may be left out.", "The remaining notes are on the crystal's structure and ground state.", "The gap in r²SCAN is typically 20 to 30% too narrow, by our tests."], "caution": "Some of these results are doubtful; see the notes after them.", "structure": {"cell": {"a": 10.721, "c": 8.887}, "sites": [["Cs", "6c", 0.1558, 0.8442, 0], ["B", "6c", 0.2308, 0.7692, 0.3657], ["B", "6c", 0.4363, 0.5637, 0.6689], ["H", "6c", 0.4338, 0.5662, 0.8046], ["H", "6c", 0.4963, 0.5037, 0.6174], ["H", "12d", 0.1076, 0.4044, 0.3236], ["Se", "2b", "1/3", "2/3", 0.2765], ["Se", "6c", 0.2258, 0.7742, 0.5969], ["Br", "2a", 0, 0, 0.254]], "relaxed_in": "r²SCAN", "starting_structure": "a calculated one from the Materials Project"}, "values": {"host_band_gap_eV": 7.14, "stable_charges": [1, 0, -1], "transition_levels": [{"charges": "+1/0", "above_valence_band_eV": 0.98, "below_conduction_band_eV": 6.15}, {"charges": "0/-1", "above_valence_band_eV": 3.4, "below_conduction_band_eV": 3.73}]}, "ground_state": {"method": "r²SCAN", "program": "our DFT code", "energy_above_hull_meV_per_atom": 0, "magnetic_order": "none"}, "notes_on_the_results": {"notes": ["VASP then ran DD-RSH-CAM on three of the defect's structures and on the perfect cell, with the atoms held. Those are the states that were stable in r²SCAN or might become so, and the hybrid hasn't tested any other charge. The valence-band top is the perfect cell's highest level, moved by r²SCAN's step from its k-point to the true top, and the gap of 7.1 eV is DD-RSH-CAM's by our DFT code. DD-RSH-CAM's share of exact exchange falls from 100% at short range to 32% at long range, which is the inverse of the crystal's electronic permittivity, and is half way between at 0.4 Å.", "As the Fermi level rises through the gap, the defect's charge goes from +1 to 0, then −1. (+1/0) lies 0.98 eV above the valence-band top and 6.15 eV below the conduction-band bottom. (0/−1) lies 3.40 eV above the valence-band top and 3.73 eV below the conduction-band bottom.", "Counting from the valence-band top, the study from r²SCAN's energies, in HSE06's gap of 5.6 eV, has (+1/0) at 0.50 eV; (0/−1) at 2.33 eV. That puts (+1/0) 5.12 eV and (0/−1) 3.29 eV below HSE06's conduction-band bottom.", "At a charge of −1, it has 3 B at 1.48 Å, where Se had 3 B at 2.06 Å, and lies 0.4 Å off the site. At a charge of 0, with one unpaired electron and 48% of the atoms' spin on one N, it has 3 B at 1.50 Å, where Se had 3 B at 2.06 Å, and lies 0.6 Å off the site. At a charge of +1, it has 3 B at 1.49 Å, where Se had 3 B at 2.06 Å, and lies 0.6 Å off the site.", "In the study in r²SCAN, the last hole at a charge of +1 is bound hardly more deeply, if at all, than one that traps itself in the perfect crystal, which gains 0.59 eV with its self-interaction avoided. So it may belong or pass to the host, and that charge may not be stable."]}, "run_times": {"this_property": ["Our DFT code, r²SCAN DFPT permittivity and Born charges with their ground state (52 atoms, 3×3×3 k-mesh, further k-points of its own for the field's response): 55 s on 16 vCPUs (AMD EPYC).", "Our DFT code, RPA@r²SCAN dielectric matrix at one q-point with its ground state (52 atoms, 1 k-point, 3,691 empty bands, 100 eV screening cutoff): 6.8 min on 16 vCPUs (Intel Xeon).", "Our DFT code, DD-RSH-CAM single point (52 atoms, 12 k-points): 2.2 min on 32 vCPUs (Intel Xeon).", "Our DFT code, DD-RSH-CAM's screened stand-in single point with band energies (52 atoms, 12 k-points, bands at 2 k-points): 5.4 min on 32 vCPUs (Intel Xeon).", "Our DFT code, r²SCAN single point (52 atoms, 3×3×3 k-mesh): 54 s on 4 vCPUs (Intel Xeon).", "Our DFT code, HSE06 single point with band energies (52 atoms, 12 k-points, bands at 2 k-points): 2.2 min on 32 vCPUs (AMD EPYC).", "Our DFT code, r²SCAN single point with band energies (52 atoms, 36 k-points, bands at 4 k-points): 12 s on 16 vCPUs (AMD EPYC).", "Our DFT code, r²SCAN DFPT Γ-point phonons, permittivity and Born charges with their ground state (52 atoms, 3×3×3 k-mesh, further k-points of its own for the field's response): 4.3 min on 16 vCPUs (Intel Xeon).", "pydefect, finite-size charge corrections, 10 runs: 2 to 3 s each on 4 vCPUs (AMD EPYC), summing to 22 s.", "Its runs, timed or not, include those on the perfect crystal, and the semilocal search for the defect's structures."]}}